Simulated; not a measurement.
{"formula": "Gd3ReO8", "space_group": "P2_1/c", "property": "magnetic ground state among collinear orders", "method": {"name": "r²SCAN", "program": "dft", "known_error": "On compounds whose moments are Gd's in our tests, it told rightly whether a magnet has a net moment or is an antiferromagnet in 74 of 88, and gave a net moment to 14 of the 68 antiferromagnets. Its competing phases and elements may have used any of our builds. Put on one zero, their energies agreed within 0.13 meV per atom in nine of ten, but about one magnetic run in fifty ended in another state."}, "notes": ["The moments are spins alone, and a site's is that within a sphere whose radius is about 0.4 of its atom's shortest bond.", "A label such as Gd1 counts that element's sites, in the structure's order.", "The values with spin–orbit coupling rest on a further run, with no atom moved and the spins started along c. All the others leave it out.", "The gap in r²SCAN is typically 20 to 30% too narrow, by our tests."], "caution": "Some of these results are doubtful; see the notes after them.", "structure": {"cell": {"a": 7.292, "b": 6.059, "c": 14.582, "beta": 111.15}, "sites": [["Gd", "4e", 0.0962, 0.2412, 0.2012], ["Gd", "4e", 0.1611, 0.2016, 0.4455], ["Gd", "4e", 0.3939, 0.6892, 0.3334], ["Re", "4e", 0.3211, 0.7452, 0.0903], ["O", "4e", 0.0892, 0.6966, 0.9815], ["O", "4e", 0.1468, 0.0279, 0.8413], ["O", "4e", 0.1688, 0.6505, 0.1693], ["O", "4e", 0.1867, 0.528, 0.827], ["O", "4e", 0.2497, 0.0417, 0.0957], ["O", "4e", 0.3771, 0.051, 0.5895], ["O", "4e", 0.4699, 0.2047, 0.7885], ["O", "4e", 0.4748, 0.699, 0.5205]], "relaxed_in": "r²SCAN", "starting_structure": "a measured one from the Crystallography Open Database"}, "values": {"magnetic_order": "antiferromagnetic", "kind_of_order_is_decided_in_this_method": false, "net_moment_μB_per_formula_unit": 0.0, "site_moments_μB": {"Gd1": [6.87, -6.87], "Gd2": [6.83, -6.83], "Gd3": [6.85, -6.85]}, "with_spin_orbit": {"sizes_of_spin_moments_μB": {"Gd": 6.82}}, "without_it_on_the_same_k_points": {"sizes_of_spin_moments_μB": {"Gd": 6.85}}, "list_of_orders": [{"order": "the ground state's order (spins opposed in all of the Gd1–Gd2 pairs at 3.43 Å, all of the Gd1–Gd3 pairs at 3.44 Å, all at 3.57 Å, all of the Gd2–Gd3 pairs at 3.72 Å, none of the Gd1–Gd2 pairs at 3.94 Å, all at 3.99 Å, none of the Gd2–Gd3 pairs at 4.15 Å and none at 4.59 Å)", "energy_meV_per_magnetic_atom": -2.3}, {"order": "spins opposed in all of the Gd1–Gd2 pairs at 3.43 Å, all of the Gd1–Gd3 pairs at 3.44 Å, all at 3.57 Å, all of the Gd2–Gd3 pairs at 3.72 Å, all of the Gd1–Gd2 pairs at 3.94 Å, all at 3.99 Å, none of the Gd2–Gd3 pairs at 4.15 Å and none at 4.59 Å", "energy_meV_per_magnetic_atom": -2.2}, {"order": "spins opposed in all of the Gd1–Gd2 pairs at 3.43 Å, all of the Gd1–Gd3 pairs at 3.44 Å, all at 3.57 Å, none of the Gd2–Gd3 pairs at 3.72 Å, all of the Gd1–Gd2 pairs at 3.94 Å, all at 3.99 Å, none of the Gd2–Gd3 pairs at 4.15 Å and none at 4.59 Å", "energy_meV_per_magnetic_atom": -2.1}, {"order": "spins opposed in none of the Gd1–Gd2 pairs at 3.43 Å, all of the Gd1–Gd3 pairs at 3.44 Å, none at 3.57 Å, all of the Gd2–Gd3 pairs at 3.72 Å, none of the Gd1–Gd2 pairs at 3.94 Å, all at 3.99 Å, none of the Gd2–Gd3 pairs at 4.15 Å and all at 4.59 Å", "energy_meV_per_magnetic_atom": -1.6}, {"order": "parallel spins", "energy_meV_per_magnetic_atom": 0}]}, "ground_state": {"method": "r²SCAN", "program": "dft", "energy_above_hull_meV_per_atom": 0}, "notes_on_the_results": {"notes": ["By their coarse meshes of k-points, the list's energies can be several meV off.", "Learned potentials relaxed some other structures of this formula and put them higher, and DFT didn't calculate them, so one may still be lower.", "The magnetic order is undecided, since the lowest states are too close to rank with confidence. One of them has a net moment of 7.0 μB per formula unit, and the values are for another. Spins are opposed in all of the Gd1–Gd2 pairs at 3.43 Å and in all of the Gd1–Gd3 pairs at 3.44 Å. The pairs that O bridges at over 140° are Gd–O–Gd at 4.59 Å (148°), all parallel.", "This is the lowest state found from 67 collinear starts. The list's distances and energies, per Gd, are from rougher runs with fewer k-points, on the structure relaxed from parallel spins. With the full k-points, and relaxed only where that promised a gain, this state lies 2.3 meV per Gd below parallel spins. Relaxing this order promised next to no gain, so its structure is the one to which the parallel start relaxed. The list leaves out further states, from −2.1 up."]}}